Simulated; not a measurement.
{"material": "amorphous Ga₀.₅Ta₀.₅O₁.₄₅N₀.₃₆ on GaN", "family": "amorphous insulators on GaN and silicon carbide", "design": {"channel": "GaN", "host": "Ga", "guest": "Ta", "share": 0.5, "nitrogen": 0.2}, "what": "one periodic stack of amorphous Ga₀.₅Ta₀.₅O₁.₄₅N₀.₃₆ and GaN(0001), with two interfaces", "formula": "Ga140Ta20H18N136O65", "method": "Quenched from the melt with the learned potential PET-MAD, and partly relaxed in r²SCAN with the channel's inner planes held. The barriers use this stack's line-up, HSE06 edges for the channel, and dielectric-dependent PBE0 edges for the vibrating glass. The channel is two mirrored halves, whose backs are capped with hydrogen and face each other across a gap.", "check_against_measurements": {"summary": "Barriers for holes were compared with 18 photoemission values from three groups, mostly of simple oxides on GaN. A change of insulator within one group's values was 0.63 eV off, against 1.03 eV for predicting no change, but among the metal oxides alone it was hardly better than predicting no change. Barriers for electrons failed the same check (1.6 eV off, no better than no change), and oxynitrides, the interface's own dipole and the other properties are unchecked.", "properties": {"barrier for holes": {"bar": "missed, with an error in a change of 0.63 eV, where 0.5 was allowed and predicting no change gives 1.03", "least_change_taken_as_resolved": "0.65 eV"}}, "failed": {"barrier for electrons": "an error in a change of 1.63 eV, against a bar of 0.50 and 1.60 for predicting no change"}}, "known_limit": "Against 12 measured cases on GaN and SiC, ten of this method's conduction edges were within about 0.8 eV, as often high as low. MgO's was about 3 eV too low, and that of an oxide of Al and Ti 1.5 eV too high. So a change in the barrier for electrons between insulators was no better than predicting none.", "caveats": ["By our own rule, a cell is partly crystallised if its cations' strongest Bragg peak is over half a perfect crystal's. Glassy ones have 0.15 to 0.4 of it, and some lie between.", "The hybrid's gaps of these glasses can miss those of real films by about 2 eV either way. Silica's is 9.9 eV against a measured 8.9 (Afanas'ev and Stesmans, 2000), and MgO's barriers on GaN are 2.3 eV for holes and 0.1 for electrons, against a measured 1.2 and 2.8 (Supardan and colleagues, 2019)."], "against_photoemission": "This very pair wasn't compared. In the check's Ga₂O₃ on GaN, the insulator's conduction edge over the channel's valence edge is 0.38 eV below one group's measured value, and the barrier for holes is within 0.1 eV of one group's measured value. In the check's Ta₂O₅ on GaN, the insulator's conduction edge over the channel's valence edge is 0.78 eV above one group's measured value, and the barrier for holes is 0.44 eV above one group's measured value. Nitrogen moves the valence edge, and this design may miss by another amount.", "quench_ps": 13.8, "partly_crystallised": false, "strongest_bragg_peak_of_the_cations": 0.253, "barriers_ev": {"electrons": 1.192, "holes": 0.336}, "r2scan_gap_at_one_k_point_ev": 1.657, "largest_force_left_ev_angstrom": 0.133, "structure_from_learned_potential": {"lattice_angstrom": [[9.567, 5.524, 0.0], [-9.567, 5.524, 0.0], [0.0, 0.0, 46.636]], "sites_fractional": [["Ga", 0.9992, 0.498, 0.6018], ["Ga", 0.1632, 0.8265, 0.6039], ["Ga", 0.9967, 0.9995, 0.5997], ["Ga", 0.1597, 0.3274, 0.6], ["Ga", 0.3299, 0.6613, 0.6024], ["Ga", 0.3344, 0.1647, 0.6024], ["Ga", 0.4978, 0.4972, 0.598], ["Ga", 0.659, 0.8298, 0.5988], ["Ga", 0.4961, 0.9982, 0.6015], ["Ga", 0.6672, 0.3363, 0.601], ["Ga", 0.8319, 0.668, 0.6014], ["Ga", 0.8291, 0.1672, 0.6005], ["N", 0.1658, 0.6628, 0.5878], ["N", 0.3288, 0.9965, 0.589], ["N", 0.1673, 0.164, 0.5882], ["N", 0.3281, 0.4948, 0.5874], ["N", 0.4927, 0.8301, 0.5874], ["N", 0.4976, 0.3292, 0.5871], ["N", 0.6636, 0.6654, 0.5862], ["N", 0.8281, 0.9994, 0.5872], ["N", 0.6612, 0.1663, 0.588], ["N", 0.8351, 0.5023, 0.5879], ["N", 0.9998, 0.8334, 0.5882], ["N", 0.9972, 0.3313, 0.5869], ["Ga", 0.1667, 0.6664, 0.5463], ["Ga", 0.3322, 0.999, 0.5467], ["Ga", 0.1675, 0.1665, 0.5459], ["Ga", 0.3324, 0.5001, 0.5456], ["Ga", 0.4983, 0.8327, 0.5457], ["Ga", 0.4996, 0.332, 0.5455], ["Ga", 0.667, 0.6667, 0.545], ["Ga", 0.8327, 0.0003, 0.5454], ["Ga", 0.6656, 0.1665, 0.546], ["Ga", 0.8341, 0.5006, 0.546], ["Ga", 0.0006, 0.8329, 0.5462], ["Ga", 0.9998, 0.3337, 0.5455], ["N", 0.0, 0.5, 0.5322], ["N", 0.1667, 0.8333, 0.5322], ["N", 0.0, 0.0, 0.5322], ["N", 0.1667, 0.3333, 0.5322], ["N", 0.3333, 0.6667, 0.5322], ["N", 0.3333, 0.1667, 0.5322], ["N", 0.5, 0.5, 0.5322], ["N", 0.6667, 0.8333, 0.5322], ["N", 0.5, 0.0, 0.5322], ["N", 0.6667, 0.3333, 0.5322], ["N", 0.8333, 0.6667, 0.5322], ["N", 0.8333, 0.1667, 0.5322], ["Ga", 0.0, 0.5, 0.4902], ["Ga", 0.1667, 0.8333, 0.4902], ["Ga", 0.0, 0.0, 0.4902], ["Ga", 0.1667, 0.3333, 0.4902], ["Ga", 0.3333, 0.6667, 0.4902], ["Ga", 0.3333, 0.1667, 0.4902], ["Ga", 0.5, 0.5, 0.4902], ["Ga", 0.6667, 0.8333, 0.4902], ["Ga", 0.5, 0.0, 0.4902], ["Ga", 0.6667, 0.3333, 0.4902], ["Ga", 0.8333, 0.6667, 0.4902], ["Ga", 0.8333, 0.1667, 0.4902], ["N", 0.1667, 0.6667, 0.4765], ["N", 0.3333, 1.0, 0.4765], ["N", 0.1667, 0.1667, 0.4765], ["N", 0.3333, 0.5, 0.4765], ["N", 0.5, 0.8333, 0.4765], ["N", 0.5, 0.3333, 0.4765], ["N", 0.6667, 0.6667, 0.4765], ["N", 0.8333, 1.0, 0.4765], ["N", 0.6667, 0.1667, 0.4765], ["N", 0.8333, 0.5, 0.4765], ["N", 0.0, 0.8333, 0.4765], ["N", 1.0, 0.3333, 0.4765], ["Ga", 0.1667, 0.6667, 0.4346], ["Ga", 0.3333, 1.0, 0.4346], ["Ga", 0.1667, 0.1667, 0.4346], ["Ga", 0.3333, 0.5, 0.4346], ["Ga", 0.5, 0.8333, 0.4346], ["Ga", 0.5, 0.3333, 0.4346], ["Ga", 0.6667, 0.6667, 0.4346], ["Ga", 0.8333, 1.0, 0.4346], ["Ga", 0.6667, 0.1667, 0.4346], ["Ga", 0.8333, 0.5, 0.4346], ["Ga", 0.0, 0.8333, 0.4346], ["Ga", 1.0, 0.3333, 0.4346], ["N", 0.0, 0.5, 0.4208], ["N", 0.1667, 0.8333, 0.4208], ["N", 0.0, 0.0, 0.4208], ["N", 0.1667, 0.3333, 0.4208], ["N", 0.3333, 0.6667, 0.4208], ["N", 0.3333, 0.1667, 0.4208], ["N", 0.5, 0.5, 0.4208], ["N", 0.6667, 0.8333, 0.4208], ["N", 0.5, 0.0, 0.4208], ["N", 0.6667, 0.3333, 0.4208], ["N", 0.8333, 0.6667, 0.4208], ["N", 0.8333, 0.1667, 0.4208], ["Ga", 0.0, 0.5, 0.3789], ["Ga", 0.1667, 0.8333, 0.3789], ["Ga", 0.0, 0.0, 0.3789], ["Ga", 0.1667, 0.3333, 0.3789], ["Ga", 0.3333, 0.6667, 0.3789], ["Ga", 0.3333, 0.1667, 0.3789], ["Ga", 0.5, 0.5, 0.3789], ["Ga", 0.6667, 0.8333, 0.3789], ["Ga", 0.5, 0.0, 0.3789], ["Ga", 0.6667, 0.3333, 0.3789], ["Ga", 0.8333, 0.6667, 0.3789], ["Ga", 0.8333, 0.1667, 0.3789], ["N", 0.1667, 0.6667, 0.3651], ["N", 0.3333, 1.0, 0.3651], ["N", 0.1667, 0.1667, 0.3651], ["N", 0.3333, 0.5, 0.3651], ["N", 0.5, 0.8333, 0.3651], ["N", 0.5, 0.3333, 0.3651], ["N", 0.6667, 0.6667, 0.3651], ["N", 0.8333, 1.0, 0.3651], ["N", 0.6667, 0.1667, 0.3651], ["N", 0.8333, 0.5, 0.3651], ["N", 0.0, 0.8333, 0.3651], ["N", 1.0, 0.3333, 0.3651], ["H", 0.3333, 1.0, 0.3433], ["H", 0.1667, 0.1667, 0.3433], ["H", 0.3333, 0.5, 0.3433], ["H", 0.5, 0.8333, 0.3433], ["H", 0.6667, 0.6667, 0.3433], ["H", 0.6667, 0.1667, 0.3433], ["H", 0.8333, 0.5, 0.3433], ["H", 0.0, 0.8333, 0.3433], ["H", 1.0, 0.3333, 0.3433], ["Ga", 0.9997, 0.5031, 0.0003], ["Ga", 0.1647, 0.8341, 0.999], ["Ga", 0.9995, 0.9981, 0.0021], ["Ga", 0.1673, 0.3321, 0.0016], ["Ga", 0.33, 0.6633, 0.0004], ["Ga", 0.3342, 0.1675, 0.0009], ["Ga", 0.4959, 0.5004, 0.0003], ["Ga", 0.6633, 0.8404, 0.0045], ["Ga", 0.5083, 0.9996, 0.0007], ["Ga", 0.6624, 0.3293, 0.999], ["Ga", 0.8321, 0.6655, 0.9999], ["Ga", 0.8369, 0.1778, 0.995], ["N", 0.1669, 0.6694, 0.0137], ["N", 0.3364, 0.999, 0.0121], ["N", 0.1662, 0.165, 0.0151], ["N", 0.3314, 0.4989, 0.0149], ["N", 0.4937, 0.8275, 0.0155], ["N", 0.4997, 0.336, 0.0142], ["N", 0.6657, 0.6706, 0.0124], ["N", 0.8334, 0.0069, 0.012], ["N", 0.6713, 0.1697, 0.0144], ["N", 0.8291, 0.4972, 0.0134], ["N", 0.9977, 0.8313, 0.0145], ["N", 0.0019, 0.3366, 0.0132], ["Ga", 0.1667, 0.667, 0.0554], ["Ga", 0.3338, 0.9996, 0.055], ["Ga", 0.1674, 0.1671, 0.0563], ["Ga", 0.3331, 0.4998, 0.0561], ["Ga", 0.4981, 0.8324, 0.0568], ["Ga", 0.5006, 0.3335, 0.0556], ["Ga", 0.6667, 0.6662, 0.0556], ["Ga", 0.8343, 0.0031, 0.0554], ["Ga", 0.6684, 0.1679, 0.0553], ["Ga", 0.8324, 0.4987, 0.0553], ["Ga", 0.0, 0.8327, 0.0559], ["Ga", 0.9994, 0.3333, 0.0551], ["N", 0.0, 0.5, 0.0694], ["N", 0.1667, 0.8333, 0.0694], ["N", 0.0, 0.0, 0.0694], ["N", 0.1667, 0.3333, 0.0694], ["N", 0.3333, 0.6667, 0.0694], ["N", 0.3333, 0.1667, 0.0694], ["N", 0.5, 0.5, 0.0694], ["N", 0.6667, 0.8333, 0.0694], ["N", 0.5, 0.0, 0.0694], ["N", 0.6667, 0.3333, 0.0694], ["N", 0.8333, 0.6667, 0.0694], ["N", 0.8333, 0.1667, 0.0694], ["Ga", 0.0, 0.5, 0.1114], ["Ga", 0.1667, 0.8333, 0.1114], ["Ga", 0.0, 0.0, 0.1114], ["Ga", 0.1667, 0.3333, 0.1114], ["Ga", 0.3333, 0.6667, 0.1114], ["Ga", 0.3333, 0.1667, 0.1114], ["Ga", 0.5, 0.5, 0.1114], ["Ga", 0.6667, 0.8333, 0.1114], ["Ga", 0.5, 0.0, 0.1114], ["Ga", 0.6667, 0.3333, 0.1114], ["Ga", 0.8333, 0.6667, 0.1114], ["Ga", 0.8333, 0.1667, 0.1114], ["N", 0.1667, 0.6667, 0.1251], ["N", 0.3333, 1.0, 0.1251], ["N", 0.1667, 0.1667, 0.1251], ["N", 0.3333, 0.5, 0.1251], ["N", 0.5, 0.8333, 0.1251], ["N", 0.5, 0.3333, 0.1251], ["N", 0.6667, 0.6667, 0.1251], ["N", 0.8333, 1.0, 0.1251], ["N", 0.6667, 0.1667, 0.1251], ["N", 0.8333, 0.5, 0.1251], ["N", 0.0, 0.8333, 0.1251], ["N", 1.0, 0.3333, 0.1251], ["Ga", 0.1667, 0.6667, 0.1671], ["Ga", 0.3333, 1.0, 0.1671], ["Ga", 0.1667, 0.1667, 0.1671], ["Ga", 0.3333, 0.5, 0.1671], ["Ga", 0.5, 0.8333, 0.1671], ["Ga", 0.5, 0.3333, 0.1671], ["Ga", 0.6667, 0.6667, 0.1671], ["Ga", 0.8333, 1.0, 0.1671], ["Ga", 0.6667, 0.1667, 0.1671], ["Ga", 0.8333, 0.5, 0.1671], ["Ga", 0.0, 0.8333, 0.1671], ["Ga", 1.0, 0.3333, 0.1671], ["N", 0.0, 0.5, 0.1808], ["N", 0.1667, 0.8333, 0.1808], ["N", 0.0, 0.0, 0.1808], ["N", 0.1667, 0.3333, 0.1808], ["N", 0.3333, 0.6667, 0.1808], ["N", 0.3333, 0.1667, 0.1808], ["N", 0.5, 0.5, 0.1808], ["N", 0.6667, 0.8333, 0.1808], ["N", 0.5, 0.0, 0.1808], ["N", 0.6667, 0.3333, 0.1808], ["N", 0.8333, 0.6667, 0.1808], ["N", 0.8333, 0.1667, 0.1808], ["Ga", 0.0, 0.5, 0.2228], ["Ga", 0.1667, 0.8333, 0.2228], ["Ga", 0.0, 0.0, 0.2228], ["Ga", 0.1667, 0.3333, 0.2228], ["Ga", 0.3333, 0.6667, 0.2228], ["Ga", 0.3333, 0.1667, 0.2228], ["Ga", 0.5, 0.5, 0.2228], ["Ga", 0.6667, 0.8333, 0.2228], ["Ga", 0.5, 0.0, 0.2228], ["Ga", 0.6667, 0.3333, 0.2228], ["Ga", 0.8333, 0.6667, 0.2228], ["Ga", 0.8333, 0.1667, 0.2228], ["N", 0.1667, 0.6667, 0.2365], ["N", 0.3333, 1.0, 0.2365], ["N", 0.1667, 0.1667, 0.2365], ["N", 0.3333, 0.5, 0.2365], ["N", 0.5, 0.8333, 0.2365], ["N", 0.5, 0.3333, 0.2365], ["N", 0.6667, 0.6667, 0.2365], ["N", 0.8333, 1.0, 0.2365], ["N", 0.6667, 0.1667, 0.2365], ["N", 0.8333, 0.5, 0.2365], ["N", 0.0, 0.8333, 0.2365], ["N", 1.0, 0.3333, 0.2365], ["H", 0.3333, 1.0, 0.2584], ["H", 0.1667, 0.1667, 0.2584], ["H", 0.3333, 0.5, 0.2584], ["H", 0.5, 0.8333, 0.2584], ["H", 0.6667, 0.6667, 0.2584], ["H", 0.6667, 0.1667, 0.2584], ["H", 0.8333, 0.5, 0.2584], ["H", 0.0, 0.8333, 0.2584], ["H", 1.0, 0.3333, 0.2584], ["Ta", 0.4993, 0.3132, 0.7728], ["Ga", 0.8061, 0.4645, 0.7765], ["Ga", 0.4927, 0.341, 0.944], ["O", 0.0221, 0.0118, 0.963], ["O", 0.9964, 0.7026, 0.8529], ["Ga", 0.3244, 0.4756, 0.6544], ["Ta", 0.6963, 0.9519, 0.8403], ["O", 0.3209, 0.1783, 0.9614], ["Ga", 0.0641, 0.1559, 0.6654], ["N", 0.2081, 0.073, 0.9072], ["O", 0.0858, 0.7541, 0.7025], ["O", 0.0423, 0.433, 0.7575], ["O", 0.558, 0.9591, 0.7683], ["N", 0.1673, 0.6229, 0.8012], ["Ta", 0.6128, 0.8289, 0.7724], ["O", 0.3124, 0.9722, 0.8656], ["O", 0.4065, 0.3857, 0.7959], ["N", 0.3341, 0.646, 0.6442], ["O", 0.8355, 0.211, 0.6385], ["O", 0.5725, 0.6651, 0.7435], ["O", 0.5896, 0.9833, 0.9671], ["Ta", 0.3238, 0.508, 0.935], ["O", 0.447, 0.0165, 0.9241], ["O", 0.5966, 0.4185, 0.9094], ["O", 0.6485, 0.8334, 0.639], ["O", 0.9462, 0.6226, 0.7616], ["O", 0.5028, 0.9839, 0.6415], ["O", 0.3274, 0.3328, 0.9191], ["O", 0.3093, 0.5193, 0.8332], ["O", 0.161, 0.097, 0.6872], ["O", 0.3401, 0.8894, 0.8167], ["Ga", 0.8155, 0.8503, 0.6541], ["Ta", 0.3525, 0.188, 0.6817], ["O", 0.6744, 0.3873, 0.6392], ["Ta", 0.9178, 0.3265, 0.67], ["O", 0.0032, 0.1415, 0.9135], ["Ta", 0.6482, 0.1446, 0.9422], ["Ga", 0.1126, 0.7325, 0.7799], ["O", 0.3261, 0.7786, 0.6881], ["Ga", 0.7358, 0.3814, 0.8969], ["O", 0.903, 0.7465, 0.9082], ["Ta", 0.1511, 0.1539, 0.9406], ["O", 0.15, 0.7584, 0.9086], ["O", 0.9699, 0.0095, 0.6391], ["O", 0.7173, 0.36, 0.8568], ["Ga", 0.1689, 0.6585, 0.6599], ["N", 0.9557, 0.1946, 0.6904], ["Ga", 0.6218, 0.4398, 0.8402], ["N", 0.2947, 0.5403, 0.7281], ["N", 0.9272, 0.4971, 0.9064], ["O", 0.1351, 0.8195, 0.96], ["Ga", 0.8228, 0.0336, 0.7085], ["O", 0.1534, 0.7966, 0.642], ["O", 0.4569, 0.6021, 0.9059], ["Ga", 0.5429, 0.527, 0.8858], ["Ga", 0.6655, 0.7771, 0.7113], ["Ga", 0.3044, 0.2406, 0.8837], ["N", 0.8488, 0.8619, 0.6942], ["Ga", 0.9276, 0.7508, 0.6991], ["O", 0.0101, 0.5317, 0.9606], ["Ta", 0.3319, 0.7056, 0.8292], ["O", 0.6534, 0.4296, 0.8018], ["O", 0.558, 0.6084, 0.6886], ["N", 0.4399, 0.3706, 0.8578], ["O", 0.1162, 0.2991, 0.8039], ["O", 0.1776, 0.3236, 0.9614], ["Ga", 0.6973, 0.387, 0.7122], ["Ta", 0.1923, 0.9536, 0.8323], ["Ta", 0.9896, 0.0962, 0.8748], ["O", 0.4417, 0.1319, 0.7817], ["O", 0.8612, 0.1412, 0.8564], ["Ta", 0.1418, 0.5667, 0.7305], ["O", 0.3193, 0.3704, 0.6865], ["Ta", 0.283, 0.3408, 0.8275], ["N", 0.8463, 0.2241, 0.955], ["O", 0.852, 0.3489, 0.7975], ["O", 0.0398, 0.9556, 0.855], ["Ta", 0.2818, 0.9476, 0.9049], ["O", 0.104, 0.8716, 0.7977], ["N", 0.613, 0.2821, 0.9598], ["O", 0.7701, 0.301, 0.6917], ["O", 0.7658, 0.9326, 0.7428], ["O", 0.539, 0.3521, 0.6907], ["N", 0.6964, 0.6125, 0.8598], ["O", 0.8431, 0.6549, 0.9609], ["O", 0.7351, 0.891, 0.8052], ["Ta", 0.0511, 0.4265, 0.8026], ["O", 0.6995, 0.2021, 0.9038], ["Ta", 0.656, 0.519, 0.66], ["O", 0.2639, 0.1347, 0.8237], ["Ga", 0.9741, 0.3846, 0.9337], ["O", 0.3544, 0.1684, 0.6427], ["N", 0.1563, 0.2429, 0.8613], ["Ta", 0.425, 0.4896, 0.7198], ["O", 0.7873, 0.5651, 0.6943], ["O", 0.4844, 0.4834, 0.6382], ["N", 0.6311, 0.9172, 0.6937], ["O", 0.1582, 0.3181, 0.6407], ["O", 0.2311, 0.7628, 0.7462], ["Ga", 0.7947, 0.2683, 0.838], ["Ga", 0.0381, 0.5709, 0.8718], ["O", 0.3731, 0.0565, 0.7034], ["Ta", 0.8766, 0.7598, 0.87], ["N", 0.7949, 0.6805, 0.6407], ["Ga", 0.2692, 0.8737, 0.7122], ["O", 0.1516, 0.4539, 0.9179], ["O", 0.0728, 0.5062, 0.6922], ["O", 0.9885, 0.42, 0.8431], ["O", 0.8053, 0.9003, 0.8685], ["N", 0.6661, 0.3717, 0.7497], ["O", 0.0124, 0.4925, 0.6416], ["O", 0.5166, 0.8157, 0.8493], ["N", 0.6524, 0.0893, 0.826], ["O", 0.3399, 0.641, 0.9618], ["Ga", 0.5052, 0.0268, 0.7997], ["O", 0.2225, 0.6696, 0.8612], ["Ta", 0.4993, 0.8454, 0.6637], ["Ta", 0.9905, 0.6743, 0.9379], ["O", 0.3958, 0.3301, 0.7408], ["O", 0.4757, 0.4851, 0.9609], ["O", 0.458, 0.7144, 0.7944]]}, "structure_after_r2scan": {"lattice_angstrom": [[9.567, 5.524, 0.0], [-9.567, 5.524, 0.0], [0.0, 0.0, 46.636]], "sites_fractional": [["Ga", 0.0015, 0.4981, 0.6026], ["Ga", 0.1643, 0.8268, 0.6038], ["Ga", 0.9981, 0.0004, 0.6], ["Ga", 0.1618, 0.3279, 0.6005], ["Ga", 0.3317, 0.6614, 0.6028], ["Ga", 0.3356, 0.1647, 0.6025], ["Ga", 0.4989, 0.4972, 0.5982], ["Ga", 0.6605, 0.8304, 0.599], ["Ga", 0.4978, 0.999, 0.6016], ["Ga", 0.6684, 0.3367, 0.6014], ["Ga", 0.8331, 0.6682, 0.6019], ["Ga", 0.8308, 0.1682, 0.6011], ["N", 0.1671, 0.6626, 0.588], ["N", 0.3303, 0.9968, 0.5889], ["N", 0.1685, 0.1645, 0.5882], ["N", 0.3297, 0.4952, 0.5875], ["N", 0.4941, 0.8306, 0.5874], ["N", 0.4991, 0.3296, 0.5872], ["N", 0.6647, 0.6657, 0.5864], ["N", 0.8295, 0.0003, 0.5874], ["N", 0.663, 0.1672, 0.5882], ["N", 0.8372, 0.5026, 0.5883], ["N", 0.0006, 0.834, 0.5883], ["N", 0.9993, 0.332, 0.5872], ["Ga", 0.1668, 0.6662, 0.5465], ["Ga", 0.3324, 0.9991, 0.5467], ["Ga", 0.1676, 0.1666, 0.546], ["Ga", 0.3324, 0.5, 0.5457], ["Ga", 0.4983, 0.8327, 0.5458], ["Ga", 0.4998, 0.332, 0.5456], ["Ga", 0.6671, 0.6668, 0.5452], ["Ga", 0.8329, 0.0005, 0.5456], ["Ga", 0.6659, 0.1667, 0.5461], ["Ga", 0.8346, 0.5008, 0.5463], ["Ga", 0.0006, 0.833, 0.5464], ["Ga", 0.0001, 0.3339, 0.5458], ["N", 0.0, 0.5, 0.5322], ["N", 0.1667, 0.8333, 0.5322], ["N", 0.0, 0.0, 0.5322], ["N", 0.1667, 0.3333, 0.5322], ["N", 0.3333, 0.6667, 0.5322], ["N", 0.3333, 0.1667, 0.5322], ["N", 0.5, 0.5, 0.5322], ["N", 0.6667, 0.8333, 0.5322], ["N", 0.5, 0.0, 0.5322], ["N", 0.6667, 0.3333, 0.5322], ["N", 0.8333, 0.6667, 0.5322], ["N", 0.8333, 0.1667, 0.5322], ["Ga", 0.0, 0.5, 0.4902], ["Ga", 0.1667, 0.8333, 0.4902], ["Ga", 0.0, 0.0, 0.4902], ["Ga", 0.1667, 0.3333, 0.4902], ["Ga", 0.3333, 0.6667, 0.4902], ["Ga", 0.3333, 0.1667, 0.4902], ["Ga", 0.5, 0.5, 0.4902], ["Ga", 0.6667, 0.8333, 0.4902], ["Ga", 0.5, 0.0, 0.4902], ["Ga", 0.6667, 0.3333, 0.4902], ["Ga", 0.8333, 0.6667, 0.4902], ["Ga", 0.8333, 0.1667, 0.4902], ["N", 0.1667, 0.6667, 0.4765], ["N", 0.3333, 1.0, 0.4765], ["N", 0.1667, 0.1667, 0.4765], ["N", 0.3333, 0.5, 0.4765], ["N", 0.5, 0.8333, 0.4765], ["N", 0.5, 0.3333, 0.4765], ["N", 0.6667, 0.6667, 0.4765], ["N", 0.8333, 1.0, 0.4765], ["N", 0.6667, 0.1667, 0.4765], ["N", 0.8333, 0.5, 0.4765], ["N", 0.0, 0.8333, 0.4765], ["N", 1.0, 0.3333, 0.4765], ["Ga", 0.1667, 0.6667, 0.4346], ["Ga", 0.3333, 1.0, 0.4346], ["Ga", 0.1667, 0.1667, 0.4346], ["Ga", 0.3333, 0.5, 0.4346], ["Ga", 0.5, 0.8333, 0.4346], ["Ga", 0.5, 0.3333, 0.4346], ["Ga", 0.6667, 0.6667, 0.4346], ["Ga", 0.8333, 1.0, 0.4346], ["Ga", 0.6667, 0.1667, 0.4346], ["Ga", 0.8333, 0.5, 0.4346], ["Ga", 0.0, 0.8333, 0.4346], ["Ga", 1.0, 0.3333, 0.4346], ["N", 0.0, 0.5, 0.4208], ["N", 0.1667, 0.8333, 0.4208], ["N", 0.0, 0.0, 0.4208], ["N", 0.1667, 0.3333, 0.4208], ["N", 0.3333, 0.6667, 0.4208], ["N", 0.3333, 0.1667, 0.4208], ["N", 0.5, 0.5, 0.4208], ["N", 0.6667, 0.8333, 0.4208], ["N", 0.5, 0.0, 0.4208], ["N", 0.6667, 0.3333, 0.4208], ["N", 0.8333, 0.6667, 0.4208], ["N", 0.8333, 0.1667, 0.4208], ["Ga", 0.0, 0.5, 0.3789], ["Ga", 0.1667, 0.8333, 0.3789], ["Ga", 0.0, 0.0, 0.3789], ["Ga", 0.1667, 0.3333, 0.3789], ["Ga", 0.3333, 0.6667, 0.3789], ["Ga", 0.3333, 0.1667, 0.3789], ["Ga", 0.5, 0.5, 0.3789], ["Ga", 0.6667, 0.8333, 0.3789], ["Ga", 0.5, 0.0, 0.3789], ["Ga", 0.6667, 0.3333, 0.3789], ["Ga", 0.8333, 0.6667, 0.3789], ["Ga", 0.8333, 0.1667, 0.3789], ["N", 0.1667, 0.6667, 0.3651], ["N", 0.3333, 1.0, 0.3651], ["N", 0.1667, 0.1667, 0.3651], ["N", 0.3333, 0.5, 0.3651], ["N", 0.5, 0.8333, 0.3651], ["N", 0.5, 0.3333, 0.3651], ["N", 0.6667, 0.6667, 0.3651], ["N", 0.8333, 1.0, 0.3651], ["N", 0.6667, 0.1667, 0.3651], ["N", 0.8333, 0.5, 0.3651], ["N", 0.0, 0.8333, 0.3651], ["N", 1.0, 0.3333, 0.3651], ["H", 0.3333, 1.0, 0.3433], ["H", 0.1667, 0.1667, 0.3433], ["H", 0.3333, 0.5, 0.3433], ["H", 0.5, 0.8333, 0.3433], ["H", 0.6667, 0.6667, 0.3433], ["H", 0.6667, 0.1667, 0.3433], ["H", 0.8333, 0.5, 0.3433], ["H", 0.0, 0.8333, 0.3433], ["H", 1.0, 0.3333, 0.3433], ["Ga", 0.0012, 0.504, 0.0002], ["Ga", 0.1667, 0.8347, 0.9992], ["Ga", 0.0016, 0.9995, 0.0019], ["Ga", 0.1697, 0.3335, 0.0012], ["Ga", 0.3322, 0.6643, 0.0004], ["Ga", 0.3359, 0.1685, 0.0008], ["Ga", 0.4976, 0.5009, 0.0004], ["Ga", 0.6651, 0.8404, 0.0041], ["Ga", 0.5104, 0.0009, 0.0005], ["Ga", 0.6634, 0.3301, 0.9992], ["Ga", 0.8347, 0.6667, 0.9999], ["Ga", 0.839, 0.1794, 0.9952], ["N", 0.1688, 0.6699, 0.0137], ["N", 0.3384, 0.0002, 0.0122], ["N", 0.168, 0.1665, 0.015], ["N", 0.3334, 0.5, 0.0149], ["N", 0.4961, 0.829, 0.0153], ["N", 0.5008, 0.3365, 0.0144], ["N", 0.6678, 0.6714, 0.0124], ["N", 0.835, 0.0072, 0.0119], ["N", 0.673, 0.1707, 0.0145], ["N", 0.8312, 0.4984, 0.0135], ["N", 0.9999, 0.8328, 0.0144], ["N", 0.0045, 0.3381, 0.0131], ["Ga", 0.1669, 0.667, 0.0554], ["Ga", 0.3341, 0.9998, 0.0549], ["Ga", 0.1675, 0.1674, 0.0562], ["Ga", 0.3331, 0.4998, 0.056], ["Ga", 0.4983, 0.8326, 0.0566], ["Ga", 0.5006, 0.3336, 0.0557], ["Ga", 0.6669, 0.6664, 0.0555], ["Ga", 0.8344, 0.0031, 0.0552], ["Ga", 0.6684, 0.168, 0.0553], ["Ga", 0.8326, 0.4988, 0.0552], ["Ga", 0.0002, 0.8329, 0.0558], ["Ga", 0.9999, 0.3336, 0.055], ["N", 0.0, 0.5, 0.0694], ["N", 0.1667, 0.8333, 0.0694], ["N", 0.0, 0.0, 0.0694], ["N", 0.1667, 0.3333, 0.0694], ["N", 0.3333, 0.6667, 0.0694], ["N", 0.3333, 0.1667, 0.0694], ["N", 0.5, 0.5, 0.0694], ["N", 0.6667, 0.8333, 0.0694], ["N", 0.5, 0.0, 0.0694], ["N", 0.6667, 0.3333, 0.0694], ["N", 0.8333, 0.6667, 0.0694], ["N", 0.8333, 0.1667, 0.0694], ["Ga", 0.0, 0.5, 0.1114], ["Ga", 0.1667, 0.8333, 0.1114], ["Ga", 0.0, 0.0, 0.1114], ["Ga", 0.1667, 0.3333, 0.1114], ["Ga", 0.3333, 0.6667, 0.1114], ["Ga", 0.3333, 0.1667, 0.1114], ["Ga", 0.5, 0.5, 0.1114], ["Ga", 0.6667, 0.8333, 0.1114], ["Ga", 0.5, 0.0, 0.1114], ["Ga", 0.6667, 0.3333, 0.1114], ["Ga", 0.8333, 0.6667, 0.1114], ["Ga", 0.8333, 0.1667, 0.1114], ["N", 0.1667, 0.6667, 0.1251], ["N", 0.3333, 1.0, 0.1251], ["N", 0.1667, 0.1667, 0.1251], ["N", 0.3333, 0.5, 0.1251], ["N", 0.5, 0.8333, 0.1251], ["N", 0.5, 0.3333, 0.1251], ["N", 0.6667, 0.6667, 0.1251], ["N", 0.8333, 1.0, 0.1251], ["N", 0.6667, 0.1667, 0.1251], ["N", 0.8333, 0.5, 0.1251], ["N", 0.0, 0.8333, 0.1251], ["N", 1.0, 0.3333, 0.1251], ["Ga", 0.1667, 0.6667, 0.1671], ["Ga", 0.3333, 1.0, 0.1671], ["Ga", 0.1667, 0.1667, 0.1671], ["Ga", 0.3333, 0.5, 0.1671], ["Ga", 0.5, 0.8333, 0.1671], ["Ga", 0.5, 0.3333, 0.1671], ["Ga", 0.6667, 0.6667, 0.1671], ["Ga", 0.8333, 1.0, 0.1671], ["Ga", 0.6667, 0.1667, 0.1671], ["Ga", 0.8333, 0.5, 0.1671], ["Ga", 0.0, 0.8333, 0.1671], ["Ga", 1.0, 0.3333, 0.1671], ["N", 0.0, 0.5, 0.1808], ["N", 0.1667, 0.8333, 0.1808], ["N", 0.0, 0.0, 0.1808], ["N", 0.1667, 0.3333, 0.1808], ["N", 0.3333, 0.6667, 0.1808], ["N", 0.3333, 0.1667, 0.1808], ["N", 0.5, 0.5, 0.1808], ["N", 0.6667, 0.8333, 0.1808], ["N", 0.5, 0.0, 0.1808], ["N", 0.6667, 0.3333, 0.1808], ["N", 0.8333, 0.6667, 0.1808], ["N", 0.8333, 0.1667, 0.1808], ["Ga", 0.0, 0.5, 0.2228], ["Ga", 0.1667, 0.8333, 0.2228], ["Ga", 0.0, 0.0, 0.2228], ["Ga", 0.1667, 0.3333, 0.2228], ["Ga", 0.3333, 0.6667, 0.2228], ["Ga", 0.3333, 0.1667, 0.2228], ["Ga", 0.5, 0.5, 0.2228], ["Ga", 0.6667, 0.8333, 0.2228], ["Ga", 0.5, 0.0, 0.2228], ["Ga", 0.6667, 0.3333, 0.2228], ["Ga", 0.8333, 0.6667, 0.2228], ["Ga", 0.8333, 0.1667, 0.2228], ["N", 0.1667, 0.6667, 0.2365], ["N", 0.3333, 1.0, 0.2365], ["N", 0.1667, 0.1667, 0.2365], ["N", 0.3333, 0.5, 0.2365], ["N", 0.5, 0.8333, 0.2365], ["N", 0.5, 0.3333, 0.2365], ["N", 0.6667, 0.6667, 0.2365], ["N", 0.8333, 1.0, 0.2365], ["N", 0.6667, 0.1667, 0.2365], ["N", 0.8333, 0.5, 0.2365], ["N", 0.0, 0.8333, 0.2365], ["N", 1.0, 0.3333, 0.2365], ["H", 0.3333, 1.0, 0.2584], ["H", 0.1667, 0.1667, 0.2584], ["H", 0.3333, 0.5, 0.2584], ["H", 0.5, 0.8333, 0.2584], ["H", 0.6667, 0.6667, 0.2584], ["H", 0.6667, 0.1667, 0.2584], ["H", 0.8333, 0.5, 0.2584], ["H", 0.0, 0.8333, 0.2584], ["H", 1.0, 0.3333, 0.2584], ["Ta", 0.5146, 0.324, 0.7735], ["Ga", 0.8236, 0.4552, 0.7756], ["Ga", 0.4985, 0.3444, 0.9435], ["O", 0.0275, 0.0151, 0.963], ["O", 0.0167, 0.7216, 0.8535], ["Ga", 0.3299, 0.4783, 0.6554], ["Ta", 0.7012, 0.9532, 0.8412], ["O", 0.3247, 0.1806, 0.9615], ["Ga", 0.0683, 0.159, 0.6655], ["N", 0.2107, 0.0744, 0.9069], ["O", 0.0895, 0.7608, 0.7021], ["O", 0.0554, 0.4187, 0.7599], ["O", 0.5599, 0.959, 0.7699], ["N", 0.1714, 0.6256, 0.8003], ["Ta", 0.6186, 0.8318, 0.7728], ["O", 0.3145, 0.9758, 0.8642], ["O", 0.4295, 0.3951, 0.7994], ["N", 0.3383, 0.6476, 0.6446], ["O", 0.8382, 0.2138, 0.6388], ["O", 0.5765, 0.6664, 0.7436], ["O", 0.5919, 0.9882, 0.9667], ["Ta", 0.332, 0.5125, 0.9348], ["O", 0.4533, 0.0257, 0.9229], ["O", 0.606, 0.425, 0.9093], ["O", 0.6512, 0.8349, 0.639], ["O", 0.9708, 0.6051, 0.7574], ["O", 0.5069, 0.9876, 0.6414], ["O", 0.3341, 0.3352, 0.9193], ["O", 0.2734, 0.4994, 0.8281], ["O", 0.1626, 0.0979, 0.6875], ["O", 0.341, 0.8862, 0.8159], ["Ga", 0.8178, 0.8525, 0.6542], ["Ta", 0.3538, 0.1886, 0.6817], ["O", 0.6768, 0.389, 0.6395], ["Ta", 0.9196, 0.3275, 0.6708], ["O", 0.0114, 0.1515, 0.9136], ["Ta", 0.6535, 0.1503, 0.9418], ["Ga", 0.1248, 0.7377, 0.7785], ["O", 0.33, 0.7851, 0.6869], ["Ga", 0.744, 0.3881, 0.8959], ["O", 0.9073, 0.7487, 0.9083], ["Ta", 0.1562, 0.1563, 0.9404], ["O", 0.1567, 0.763, 0.9087], ["O", 0.9725, 0.0119, 0.6393], ["O", 0.7227, 0.3647, 0.8561], ["Ga", 0.1744, 0.6627, 0.6603], ["N", 0.9589, 0.1958, 0.6906], ["Ga", 0.6273, 0.4453, 0.8388], ["N", 0.2963, 0.5476, 0.7283], ["N", 0.9352, 0.5024, 0.9062], ["O", 0.1391, 0.8201, 0.9603], ["Ga", 0.8263, 0.0336, 0.7087], ["O", 0.1546, 0.7971, 0.6418], ["O", 0.4663, 0.6061, 0.9061], ["Ga", 0.5515, 0.5308, 0.8852], ["Ga", 0.6657, 0.7763, 0.7111], ["Ga", 0.3145, 0.2459, 0.8837], ["N", 0.8496, 0.8632, 0.6942], ["Ga", 0.9303, 0.7529, 0.698], ["O", 0.0128, 0.5329, 0.9606], ["Ta", 0.3361, 0.7045, 0.8275], ["O", 0.6771, 0.4446, 0.8008], ["O", 0.5568, 0.6094, 0.6884], ["N", 0.4459, 0.377, 0.8573], ["O", 0.1144, 0.2757, 0.8026], ["O", 0.1828, 0.3268, 0.9613], ["Ga", 0.6987, 0.3862, 0.712], ["Ta", 0.1865, 0.945, 0.832], ["Ta", 0.9963, 0.1023, 0.8752], ["O", 0.4551, 0.1442, 0.7841], ["O", 0.8701, 0.1457, 0.8562], ["Ta", 0.1333, 0.5602, 0.7333], ["O", 0.322, 0.3709, 0.6874], ["Ta", 0.2774, 0.3251, 0.8259], ["N", 0.8499, 0.2272, 0.9553], ["O", 0.8697, 0.3488, 0.799], ["O", 0.0406, 0.9608, 0.8539], ["Ta", 0.2877, 0.9514, 0.9036], ["O", 0.0993, 0.8648, 0.7969], ["N", 0.6168, 0.2855, 0.96], ["O", 0.7686, 0.2965, 0.6917], ["O", 0.768, 0.934, 0.7431], ["O", 0.5411, 0.3522, 0.6909], ["N", 0.7069, 0.618, 0.8592], ["O", 0.8481, 0.6575, 0.961], ["O", 0.739, 0.8944, 0.8059], ["Ta", 0.0729, 0.4267, 0.8048], ["O", 0.7097, 0.21, 0.9039], ["Ta", 0.6573, 0.5197, 0.6603], ["O", 0.2586, 0.128, 0.8225], ["Ga", 0.98, 0.3872, 0.9334], ["O", 0.3555, 0.1698, 0.6425], ["N", 0.1662, 0.2466, 0.862], ["Ta", 0.4247, 0.4946, 0.7206], ["O", 0.7873, 0.5669, 0.6949], ["O", 0.4876, 0.4847, 0.6382], ["N", 0.6331, 0.9181, 0.6939], ["O", 0.1642, 0.3201, 0.641], ["O", 0.2408, 0.767, 0.7456], ["Ga", 0.8036, 0.2736, 0.838], ["Ga", 0.053, 0.5787, 0.8724], ["O", 0.3755, 0.0598, 0.704], ["Ta", 0.8837, 0.7668, 0.8701], ["N", 0.7984, 0.6819, 0.6413], ["Ga", 0.273, 0.8751, 0.7121], ["O", 0.1597, 0.4603, 0.918], ["O", 0.0661, 0.5022, 0.695], ["O", 0.9985, 0.4247, 0.8443], ["O", 0.8109, 0.9056, 0.8702], ["N", 0.6779, 0.3708, 0.7498], ["O", 0.0198, 0.4945, 0.6426], ["O", 0.521, 0.8136, 0.8483], ["N", 0.6568, 0.0913, 0.8276], ["O", 0.3465, 0.644, 0.9619], ["Ga", 0.5105, 0.0308, 0.8012], ["O", 0.2369, 0.6726, 0.8613], ["Ta", 0.5035, 0.8493, 0.6636], ["Ta", 0.9951, 0.6766, 0.9379], ["O", 0.4052, 0.3413, 0.743], ["O", 0.4799, 0.4865, 0.9611], ["O", 0.4654, 0.7094, 0.7951]]}, "definitions": "The barrier for holes is the channel's valence edge less the insulator's, and that for electrons is the insulator's conduction edge less the channel's. By our own rule, the glass's valence edge passes over one filled level for every 20 anions, which in oxides usually puts it 0.2 to 0.7 eV under the highest, and with nitrogen can put it further. Its conduction edge passes over up to as many empty levels that are spread over fewer than ten atoms.", "run_times": ["r²SCAN and HSE06 on the channel's crystal (4 atoms): 11 s on 16 vCPUs (Intel Xeon).", "melt, quench and vibrations of the glass with PET-MAD, 6 runs (107 atoms): 861 to 2,246 s each on 4 vCPUs (AMD EPYC, Intel Xeon).", "r²SCAN relaxation of the glass in the DFT code, 6 runs (107 atoms): 145 to 1,886 s each on 16 vCPUs (AMD EPYC).", "levels of the glass in the DFT code, once with HSE06 and twice with dielectric-dependent PBE0, 6 runs (107 atoms): 310 to 446 s each on 16 vCPUs (AMD EPYC, Intel Xeon).", "melt and quench of the insulator on the channel with PET-MAD, 10 runs (289 atoms): 1,033 to 3,364 s each on 16 vCPUs (AMD EPYC).", "r²SCAN relaxation of the stack in the DFT code, 10 runs (379 atoms): 379 to 850 s each on 16 vCPUs (AMD EPYC, Intel Xeon)."]}